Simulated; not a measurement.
{"formula": "TaSe2", "space_group": "P6_3mc", "property": "orbital make-up of the electronic states", "method": {"name": "r²SCAN+rVV10, with Löwdin's projections of the states", "program": "our DFT code", "known_error": "In our tests on 61 crystals, our DFT code and VASP agreed within 0.05 eV on a centre and 1 point on a share nine times in ten, but another choice of orbitals often changes a share by 10 to 60% of itself, and typically moves a centre by 0.1 eV, or by 0.3 for an early metal's d and 0.7 for a metal's p."}, "notes": ["Our DFT code projects the states on free atoms' orbitals, made orthogonal by Löwdin's method, and our own script averages over energy, so counts and shares are approximate.", "A shell's centre is the mean energy of the middle 80% of its filled states, over all its element's atoms, and its marks are the means around their 10% and 90% points. Its count includes its share of the bonds, so a formally empty shell has one too.", "Energies are from the Fermi level, and states are counted down to −17 eV. A shell may have gaps between its marks, so its centre is a mean and needn't be a level. Weight in a distant band can pull a mark far out, and the centre too.", "Densities of states are of both spins, and are converged to about 5%, except beside narrow peaks and in dips. Those at the Fermi level are averaged over about 0.1 eV, so beside a steep edge they take in its tail.", "The rest of the states lies in shells that aren't named, such as most elements' outer s, or in no orbital, as between the atoms. Most metals' empty p shells aren't projected on, so their neighbours' counts and shares take in part of that weight.", "These states are calculated without spin–orbit coupling, which would split Se 4p and Ta 5d."], "values": {"filled_shells": {"Ta 5d": {"electrons_per_atom": 3.9, "centre_eV": null, "lower_mark_eV": null, "upper_mark_eV": -0.5}, "Se 4p": {"electrons_per_atom": 4.3, "centre_eV": -3.82, "lower_mark_eV": -5.8, "upper_mark_eV": -1.8}}, "states_at_the_fermi_level_per_eV_per_atom": 0.55, "mean_states_per_eV_per_atom_in_ranges_from_the_fermi_level": {"−1.5 to 0 eV": 0.29, "−0.3 to 0 eV": 0.45, "0 to 0.3 eV": 0.6, "0 to 1.5 eV": 0.5}, "shares_at_the_fermi_level_percent": {"Ta 5d": 72, "Se 4p": 24, "the rest": 4}, "states_at_the_fermi_level_per_eV_per_atom_of_its_element": {"Ta 5d": 1.19, "Se 4p": 0.2}}, "structure": {"cell": {"a": 3.483, "c": 12.755}, "sites": [["Ta", "2b", "1/3", "2/3", 0], ["Se", "2a", 0, 0, 0.1283], ["Se", "2b", "1/3", "2/3", 0.3718]], "relaxed_in": "r²SCAN+rVV10", "starting_structure": "a calculated one from the Alexandria database"}, "ground_state": {"method": "r²SCAN+rVV10", "program": "our DFT code", "energy_above_hull_meV_per_atom": 31, "magnetic_order": "none"}, "notes_on_the_results": {"notes": ["Part of Ta 5d lies far down, among the s bands, which pull its lower mark down to −9.4 eV, and can pull its centre too, which comes out at −3.63 eV, so neither is given as a value.", "Within 1.5 eV of the Fermi level the density of states, per eV and atom and averaged over about 0.1 eV, is highest (0.62) at +1.05 eV. Within 1.5 eV of the Fermi level it is lowest (0.13) at −1.20 eV.", "The remaining notes are on the crystal's structure and ground state.", "The crystal's relaxation began in space group Cmc2_1 with 6 atoms in the primitive cell, and ended within 0.03 Å of the higher symmetry of space group P6_3mc.", "The crystal lies 31 meV per atom above another structure of this formula, a measured one (COD 2310532) in space group P6_3/mmc."]}, "run_times": {"this_property": ["Our DFT code, r²SCAN+rVV10 single point with density of states (6 atoms, 432 k-points, 2,904-point k-mesh for the density of states): 21 s on 16 vCPUs (AMD EPYC)."]}}